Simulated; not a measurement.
{"formula": "Ba8In6O17", "space_group": "C2/m", "property": "dielectric response", "method": {"name": "r²SCAN perturbation theory, at 0 K", "program": "dft", "known_error": "In our tests against measurements, in r²SCAN, electronic permittivities of main-group and closed-shell compounds were typically 4% too high (65 crystals)."}, "notes": ["In our tests on crystals that have gaps under 1.5 eV and no Pb or Bi, the electronic permittivity was up to 40% off.", "The indices and the reflectance, at normal incidence, hold well below the gap and above the vibrations, and the polarisability is by Clausius and Mossotti's relation. A single permittivity is a mean over directions, and the single index and the reflectance follow from the mean electronic permittivity. The principal indices are listed lowest first, and the birefringence is their spread.", "Tensors have x along a and y in the plane of a and b, and a Born tensor is that of the atom at its site's listed position, with a row for each direction of the field. An element's sites are numbered in the structure's order.", "The listed frequencies are harmonic, at Γ and transverse, with each degenerate set given once, and a negative one is imaginary. Stability away from Γ wasn't calculated.", "The remaining notes are on the crystal's structure and ground state.", "The gap of an oxide of Zn, Cd, In or tetravalent Sn in r²SCAN is often half the real one."], "caution": "Some of these results are doubtful; see the notes after them.", "values": {"static_permittivity": null, "electronic_permittivity": 4.24, "ionic_permittivity": null, "refractive_index": 2.06, "principal_refractive_indices": [1.977, 2.079, 2.122], "birefringence": 0.146, "reflectance_below_the_gap": 0.12, "electronic_polarisability_Å3_per_formula_unit": 68.2, "static_permittivity_tensor": null, "electronic_permittivity_tensor": [[4.21, 0, -0.3], [0, 4.32, 0], [-0.3, 0, 4.2]], "born_charges_e": [{"site": "Ba1", "mean": 2.63, "tensor": [[2.64, -0.23, -0.13], [-0.12, 2.66, 0.36], [-0.14, 0.37, 2.6]]}, {"site": "Ba2", "mean": 2.64, "tensor": [[2.83, 0.27, 0.37], [0.21, 2.3, -0.25], [0.37, -0.29, 2.8]]}, {"site": "In1", "mean": 3.11, "tensor": [[3.05, 0, -0.61], [0, 3.23, 0], [-0.6, 0, 3.04]]}, {"site": "In2", "mean": 3.01, "tensor": [[2.95, -0.13, -0.73], [-0.37, 3.16, -0.37], [-0.72, -0.2, 2.92]]}, {"site": "O1", "mean": -2.29, "tensor": [[-2.57, 0, -0.43], [0, -1.73, 0], [-0.43, 0, -2.57]]}, {"site": "O2", "mean": -2.35, "tensor": [[-2.57, 0, 0.59], [0, -1.88, 0], [0.35, 0, -2.6]]}, {"site": "O3", "mean": -2.34, "tensor": [[-2.59, 0, 0.35], [0, -1.89, 0], [0.59, 0, -2.55]]}, {"site": "O4", "mean": -2.29, "tensor": [[-2.31, 0, 0.39], [0, -1.85, 0], [0.7, 0, -2.71]]}, {"site": "O5", "mean": -2.29, "tensor": [[-2.74, 0, 0.69], [0, -1.82, 0], [0.41, 0, -2.31]]}, {"site": "O6", "mean": -2.31, "tensor": [[-2.51, 0, -0.25], [0, -1.85, 0], [-0.24, 0, -2.57]]}, {"site": "O7", "mean": -2.37, "tensor": [[-2.24, 0.17, 0.16], [0.06, -2.71, 0.09], [0.13, 0.21, -2.17]]}, {"site": "O8", "mean": -2.28, "tensor": [[-1.99, -0.22, 0.09], [0.03, -2.89, 0.02], [0.09, -0.25, -1.96]]}], "infrared_active_frequencies_cm-1": [-81, -75, 47, 61, 62, 71, 75, 84, 86, 92, 92, 107, 115, 122, 123, 128, 129, 131, 140, 157, 162, 183, 187, 199, 211, 217, 222, 225, 229, 255, 259, 285, 292, 301, 302, 329, 333, 344, 359, 450, 498, 503, 520, 526, 588, 598, 719, 732], "permittivity_that_each_adds": null, "other_optical_frequencies_cm-1": [33, 55, 58, 69, 75, 76, 80, 83, 91, 93, 100, 118, 119, 124, 127, 132, 141, 155, 163, 177, 187, 201, 211, 211, 214, 217, 236, 250, 273, 274, 284, 287, 320, 330, 357, 403, 497, 507, 512, 572, 611, 719], "highest_polar_longitudinal_frequency_cm-1": 744}, "structure": {"cell": {"a": 6.122, "b": 29.406, "c": 6.107, "beta": 90.07}, "sites": [["Ba", "8j", 0.2429, 0.2055, 0.7654], ["Ba", "8j", 0.2431, 0.4316, 0.2573], ["In", "4i", 0.2368, 0, 0.2361], ["In", "8j", 0.229, 0.3598, 0.726], ["O", "2a", 0, 0, 0], ["O", "2b", 0, 0.5, 0], ["O", "2c", 0, 0, 0.5], ["O", "4g", 0, 0.3629, 0], ["O", "4h", 0, 0.1339, 0.5], ["O", "4h", 0, 0.3415, 0.5], ["O", "8j", 0.1841, 0.2074, 0.1946], ["O", "8j", 0.189, 0.432, 0.6927]], "relaxed_in": "r²SCAN", "starting_structure": "a calculated one from the Materials Project"}, "ground_state": {"method": "r²SCAN", "program": "dft", "energy_above_hull_meV_per_atom": 80, "magnetic_order": "none"}, "notes_on_the_results": {"notes": ["The least direct gap is only 0.94 eV in r²SCAN, whose gaps are usually too narrow, so the electronic permittivity and the figures that grow with it may be too large. In our tests r²SCAN's ε∞ was 7% above measurement in GaAs, but 29% in Cu₂O, whose band edge has d states.", "The static permittivity is too unsure to count as a result. A vibration at Γ is imaginary, at 81i cm⁻¹, so in r²SCAN the crystal would distort, unless zero-point motion or heat holds it. The ions' response holds only at a minimum. Moving the atoms along the vibration at 81i cm⁻¹ would lower the space group to Cm. From the electrons and the real vibrations alone, the static permittivity would be 16.2 along b, and from 15.8 to 17.4 in the plane of a and c, with a mean of 16.5. That leaves out a polar vibration that came out imaginary or at zero, so a real crystal's value may be far higher for a field along that vibration's dipole.", "The lowest optical vibration's kinetic energy is 96% O, and the highest one's 97% O.", "By site, the lowest vibration's kinetic energy is 37% O2 and 35% O1.", "The structure's symmetry forbids piezoelectricity.", "The remaining notes are on the crystal's structure and ground state.", "The crystal's relaxation began in space group P-1 with 31 atoms in the primitive cell, and ended within 0.03 Å of the higher symmetry of space group C2/m."]}, "run_times": {"this_property": ["r²SCAN DFPT Γ-point phonons, permittivity and Born charges with their ground state (31 atoms, 50 k-points, further k-points of its own for the field's response): 9.8 min on 16 vCPUs (AMD EPYC)."]}}